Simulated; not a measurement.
{"formula": "Cu3Mn3Te2O16", "space_group": "Cm", "property": "magnetic moments under pressure", "method": {"name": "r²SCAN+U (U = 1.7 eV on Mn), from cells of slightly less and more volume with the shape and atoms relaxed, at 0 K", "program": "dft", "known_error": "In our tests of r²SCAN on three strongly magnetic metals, the net moment's fall with pressure was within 12% of the measured one in two of them, but three times too small in YFe₂, and in 29 crystals whose d ln m/d ln V was 1 or more, another meta-GGA found no magnetic order in half, and typically differed by a factor of two in the rest."}, "notes": ["The values leave out spin–orbit coupling.", "The remaining notes are on the crystal's structure and ground state.", "r²SCAN binds monovalent Cu in oxides too weakly against divalent Cu and the metal, by about 0.1 eV for each Cu atom in our test against measurement. So it makes Cu₂O unstable against CuO and Cu, though the real one is stable.", "r²SCAN+U can choose the wrong magnetic order, or give one to a crystal that really has none."], "caution": "Some of these results are doubtful; see the notes after them.", "values": {"log_moment_slope_with_log_volume": 0.29, "hydrostatic_bulk_modulus_GPa": 119}, "structure": {"cell": {"a": 10.278, "b": 5.672, "c": 9.166, "beta": 93.89}, "sites": [["Cu", "2a", 0, 0, 0], ["Cu", "4b", 0.0877, 0.253, 0.4977], ["Mn", "2a", 0.3372, 0, 0.5029], ["Mn", "4b", 0.254, 0.2512, 0.9979], ["Te", "2a", 0.4951, 0, 0.773], ["Te", "2a", 0.8468, 0, 0.2771], ["O", "2a", 0.0157, 0, 0.3739], ["O", "2a", 0.1753, 0, 0.5858], ["O", "2a", 0.1784, 0, 0.0925], ["O", "2a", 0.3363, 0, 0.8942], ["O", "2a", 0.4951, 0, 0.4093], ["O", "2a", 0.6377, 0, 0.6403], ["O", "2a", 0.695, 0, 0.122], ["O", "2a", 0.8251, 0, 0.8972], ["O", "4b", 0.0821, 0.254, 0.8867], ["O", "4b", 0.2694, 0.2558, 0.3784], ["O", "4b", 0.4056, 0.2723, 0.128], ["O", "4b", 0.4047, 0.2201, 0.6426]], "relaxed_in": "r²SCAN+U (U = 1.7 eV on Mn)", "starting_structure": "a calculated one from the Materials Project"}, "ground_state": {"method": "r²SCAN+U", "program": "dft", "energy_above_hull_meV_per_atom": 83, "magnetic_order": "ferrimagnetic", "kind_of_order_is_decided_in_this_method": false}, "notes_on_the_results": {"notes": ["With 2% less and more volume (steps of 0.02 in ln V), and the shape and atoms relaxed, in the same magnetic order, the pressure changes by +2.49 and −2.27 GPa, which is a bulk modulus of 119 GPa. Each 1% of volume changes a by 0.39%, b by 0.26% and c by 0.36%, and the angles too.", "The integral of the spin density's size, which is 0.53 μB per atom, changes by −0.53% when squeezed and by +0.62% when stretched, so d ln m/d ln V is 0.29. The net moment doesn't change.", "Its elastic constants didn't settle whether the structure is mechanically stable, and these results are for it with its symmetry kept.", "The remaining notes are on the crystal's structure and ground state.", "The magnetic order is undecided, since the lowest states are too close to rank with confidence.", "The crystal comes out as a metal with its U, which suits insulators: a U favours moments, and an order of charges or orbitals that would open a gap can be missed."]}, "run_times": {"this_property": ["r²SCAN+U relaxation in a fixed cell, 7 runs (24 atoms, 360 k-points, spin-polarised): from 2.5 min (3 steps) to 12 min (7 steps) on 16 vCPUs, summing to 35 min."]}}